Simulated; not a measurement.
{"formula": "Cs3NiF7", "space_group": "P4/mbm", "property": "relaxed structure and formation energy", "method": {"name": "r²SCAN+U (U = 2.4 eV on Ni)", "program": "dft", "known_error": "On oxides and halides with a U in our tests, it missed measured formation enthalpies by 0.03 eV per atom and volumes by 1% on average. Its competing phases and elements may have used any of our builds. Put on one zero, their energies agreed within 0.13 meV per atom in nine of ten, but about one magnetic run in fifty ended in another state."}, "notes": ["A learned potential took the relaxation's first steps, and DFT finished it. No distortion of lower symmetry was looked for, except any that an order of spins or orbitals brings, so the crystal may be unstable against one.", "The hull is built from a list of measured and predicted phases of these elements, in the same method. Most of those were relaxed by a learned potential and then loosely by DFT, which in a few left the potential's cell as it was.", "The energies of the metals with a U, and of O₂, F₂ and Cl₂, each have a shift that is fitted to measured formation enthalpies.", "In our tests on fluorides of Cr and Co, the method favoured the metal's higher valence by about 0.2 eV per metal atom, which bears on the energy above the hull.", "A label such as Cs1 counts that element's sites, in the structure's order.", "The formation energy is relative to bcc Cs, Ni's fitted energy and F₂'s fitted energy.", "Our list of phases has no other structure of this formula, so none was compared.", "In a compound of low-spin Fe, Co or Ni without moments, the gap in r²SCAN+U can be too wide as well as too narrow."], "values": {"formation_energy_eV_per_atom": -2.508, "energy_above_hull_meV_per_atom": 0, "band_gap_eV": 1.29, "gap_is_direct": true, "least_direct_gap_eV": 1.29, "density_g_per_cm3": 4.61, "volume_Å3_per_atom": 19.32, "magnetic_order": "none", "dimensions_of_bonding": 3, "is_polar": false, "nearest_neighbours_Å": {"Ni–F": 1.78, "Cs–F": 2.99}, "neighbours": {"Cs1": "14 F (2 at 3.10, 4 at 3.15 and 8 at 3.60 Å)", "Cs2": "10 F at 2.99 to 3.16 Å", "Ni": "6 F at 1.78 Å [NiF₆ octahedron]", "F1": "6 Cs (4 at 3.01 and 2 at 3.10 Å)", "F2": "1 Ni at 1.78 Å and 4 Cs (2 at 3.13 and 2 at 3.15 Å)", "F3": "1 Ni at 1.78 Å and 5 Cs (1 at 2.99, 2 at 3.16 and 2 at 3.60 Å)"}, "shortest_distances_of_other_pairs_Å": {"Cs–Ni": 3.82}, "lowest_mixture_of_other_formulas": [{"formula": "Cs2NiF6", "space_group": "Fm-3m", "share_of_atoms": 0.818, "formation_energy_eV_per_atom": -2.425, "structure_is_from": "the Materials Project"}, {"formula": "CsF", "space_group": "Fm-3m", "share_of_atoms": 0.182, "formation_energy_eV_per_atom": -2.867, "structure_is_from": "the Materials Project"}], "energy_above_that_mixture_meV_per_atom": -2}, "measured": ["Measured at an unlisted temperature: a = 8.307 Å and c = 6.192 Å (Hofmann and Hoppe, Zeitschrift für anorganische und allgemeine Chemie 458, 151, 1979; COD 1531511). The relaxed volume is 0.5% smaller. In the measured cell, the relaxed fractional coordinates put every atom within 0.05 Å of its measured place.", "Measured: volume 19.42 Å³/atom (diffraction)."], "structure": {"cell": {"a": 8.281, "c": 6.197}, "sites": [["Cs", "2a", 0, 0, 0], ["Cs", "4h", 0.1915, 0.6915, 0.5], ["Ni", "2d", 0, 0.5, 0], ["F", "2b", 0, 0, 0.5], ["F", "4g", 0.1519, 0.6519, 0], ["F", "8k", 0.3927, 0.8927, 0.2039]], "relaxed_in": "r²SCAN+U (U = 2.4 eV on Ni)", "before_relaxation": {"source": "a measured one from the Crystallography Open Database", "space_group": "P4/mbm", "cell": {"a": 8.307, "c": 6.192}, "sites": [["Cs", "2a", 0, 0, 0], ["Cs", "4h", 0.195, 0.695, 0.5], ["Ni", "2d", 0, 0.5, 0], ["F", "2b", 0, 0, 0.5], ["F", "4g", 0.1524, 0.6524, 0], ["F", "8k", 0.3923, 0.8923, 0.2044]]}}, "notes_on_the_results": {"notes": ["The relaxed crystal is itself among the listed phases, one from the Materials Project, and the Materials Project or the COD lists a sample in its space group.", "No moments survive from a start with parallel spins.", "Occupations of the d shells' natural orbitals, out of 1 for each spin, with U = 2.4 eV on Ni: Ni, 1.00 × 3, 0.47, 0.46 in both spins.", "The band gap is direct, at Z. The valence bands are as high at Γ, to within 0.01 eV."]}, "run_times": {"relaxation_and_ground_state": ["The learned potential PET-OMat, first guess at the structure, which DFT may not use (22 atoms): 10 s on 4 vCPUs (AMD EPYC).", "r²SCAN+U single point, 3 runs (22 atoms): from 13 s (96 k-points) to 30 s (24 k-points, spin-polarised) on 4 vCPUs (AMD EPYC), summing to 72 s.", "r²SCAN+U relaxation (22 atoms, 24 k-points, 5 steps): 21 s on 4 vCPUs (AMD EPYC).", "r²SCAN+U search for the lowest filling of the orbitals (22 atoms, 8 k-points, spin-polarised, light settings): 4.3 min on 4 vCPUs (AMD EPYC).", "r²SCAN+U single point with band energies, 2 runs (22 atoms, 96 k-points): 12 s (bands at 20 k-points) and 15 s (bands at 59 k-points) on 16 vCPUs (AMD EPYC).", "Together these used 31 vCPU-minutes."]}}